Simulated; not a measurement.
{"formula": "La0.5Mg0.5CoGe", "space_group": "P4/nmm", "property": "random alloy", "of": {"alloy": "La1-xMgxCoGe", "x": 0.5}, "method": {"name": "r²SCAN on a special quasirandom cell of 48 atoms, at 0 K and without the entropy of mixing", "program": "The DFT code, and icet 4.0 for the arrangement", "known_error": "We have no test on such alloys, and in our tests on eight alloys of two metals, the mixing energy missed the measured or fitted one by 17 meV per atom on average, and by 48 in Cu–Au."}, "notes": ["The cell's spins were started in the antiferromagnetic order that was found for LaCoGe. No other start was tried, so a lower state may exist, and a real alloy's spins may be disordered. The mixing energy is taken from each end member's own lowest state, which for MgCoGe is antiferromagnetic.", "In our tests on metals, r²SCAN made strong magnets' moments 14% too large on average, and gave moments to many that have no magnetic order, which can also shift a mixing energy.", "The distances are means over each shared site's 10 nearest atoms.", "r²SCAN puts the magnetic metals Cr, Fe and Co too low in energy beside many of their compounds, so one that has been made can seem unstable, most of all where that element is among its competing phases. In our tests, the formation energies of CoSb, Co₂P, Zr₂Co, HfCo₂, FeGe, FeSi and Cr₃Si lay about 0.1 to 0.2 eV per atom above measured ones, but those of Pt's alloys with Cr or Fe (CrPt₃, FePt, FePt₃ and Fe₃Pt) lay about as far below."], "structure": {"origin_choice": 2, "cell": {"a": 4.136, "c": 6.454}, "sites": [[{"La": 0.5, "Mg": 0.5}, "2c", 0.25, 0.25, 0.3128], ["Co", "2a", 0.75, 0.25, 0], ["Ge", "2c", 0.25, 0.25, 0.8093]], "relaxed_in": "r²SCAN", "starting_structure": "one between the relaxed LaCoGe and MgCoGe, both begun in the structure of LaCoGe, which is a measured one from the Crystallography Open Database"}, "values": {"mixing_energy_meV_per_atom": 38.9, "interaction_parameter_eV_per_shared_site": 0.467, "formation_energy_eV_per_atom": -0.365, "net_spin_moment_μB_per_atom": 0.0, "mean_sizes_of_spin_moments_in_atomic_spheres_μB": {"Co": 1.09}, "density_g_per_cm3": 6.41, "volume_Å3_per_atom": 18.4, "volume_above_vegards_law_percent": 2.3, "mean_nearest_neighbour_distances_Å": {"La–Co": 3.01, "La–Ge": 3.15, "Mg–Co": 2.77, "Mg–Ge": 3.05}}, "ground_state": {"method": "r²SCAN", "program": "dft", "energy_above_hull_meV_per_atom": 130}, "notes_on_the_results": {"notes": ["Among measured and predicted phases the hull is of LaCo2Ge2 (I4/mmm), La4Mg5Ge6 (Cmc2_1), Co and Mg2Ge (Fm-3m), and lies 91 meV per atom below the end members in this structure, from which the mixing energy is taken.", "The mixing energy takes the end members on the cell's own k-points, and would be 39.2 meV per atom with them on their usual meshes. In our tests on small cells of metals, the k-points left errors of up to 4 meV per atom in the mixing energy.", "Of its spins, 2 of the 16 on Co ended reversed.", "The structure is the supercell's average, in LaCoGe's symmetry, and the atoms lie up to 0.23 Å from its sites. A learned potential took the relaxation's first steps, and DFT finished it.", "The formation energy is relative to double hcp La, hcp Mg, ferromagnetic fcc Co (lower in r²SCAN than its usual form) and diamond Ge."]}, "run_times": {"this_property": ["r²SCAN single point, 12 runs: from 7 s (6 atoms, 384 k-points, light settings) to 15 s (12 atoms, 196 k-points, spin-polarised, light settings) on 4 vCPUs (AMD EPYC), summing to 2.1 min.", "r²SCAN single point, 12 runs (spin-polarised): from 9 s (12 atoms, 200 k-points, light settings) to 66 s (24 atoms, 256 k-points) on 16 vCPUs (AMD EPYC), summing to 5.2 min.", "r²SCAN relaxation, 7 runs (spin-polarised): from 14 s (6 atoms, 294 k-points, 8 steps) to 66 s (24 atoms, 100 k-points, 5 steps) on 16 vCPUs (AMD EPYC), summing to 3.1 min.", "r²SCAN relaxation (6 atoms, 128 k-points, spin-polarised, 5 steps): 9 s on 4 vCPUs (AMD EPYC).", "r²SCAN single point with band energies (24 atoms, 256 k-points, bands at 142 k-points, spin-polarised): 3.1 min on 16 vCPUs (AMD EPYC).", "The learned potential PET-OMat, first guess at the structure, which DFT may not use (6 atoms): 8 s on 4 vCPUs (Intel Xeon).", "r²SCAN single point, 12 runs: from 3 s (6 atoms, 512 k-points, light settings) to 46 s (12 atoms, 256 k-points, spin-polarised, light settings) on 4 vCPUs, summing to 3.0 min.", "r²SCAN single point, 7 runs (spin-polarised): from 7 s (12 atoms, 245 k-points, light settings) to 7.4 min (48 atoms, 120 k-points) on 16 vCPUs, summing to 11 min.", "r²SCAN relaxation, 4 runs (6 atoms): from 15 s (392 k-points, 4 steps) to 24 s (384 k-points, 6 steps) on 4 vCPUs (Intel Xeon), summing to 80 s.", "r²SCAN relaxation (48 atoms, 60 k-points, spin-polarised, 6 steps): 22 min on 16 vCPUs (AMD EPYC).", "r²SCAN single point with band energies (6 atoms, 968 k-points, bands at 233 k-points, spin-polarised): 23 s on 16 vCPUs (Intel Xeon).", "The learned potential PET-OMat, relaxations of the shaken end members, with the choice of their supercell (48 atoms): 35 s on 4 vCPUs (AMD EPYC).", "icet and the learned potential PET-OMat, search for a special quasirandom structure, and its relaxation to start DFT from (48 atoms): 36 s on 4 vCPUs (AMD EPYC).", "Together these used 13 vCPU-hours.", "Its runs, timed or not, include those on its pure end members."]}}